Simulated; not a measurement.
{"formula": "Ca3Cr2Ti3O12", "space_group": "Ia-3d", "property": "a calculation that gave no result", "of": {"calculation": "magnetocrystalline anisotropy", "settings": {"functional": "r2SCAN", "self-consistent": false}}, "method": {"name": "magnetocrystalline anisotropy, for the crystal as relaxed in r²SCAN+U (U = 1 eV on Cr and 1.4 eV on Ti)", "program": "dft"}, "notes": ["The remaining notes are on the crystal's structure and ground state.", "In our tests on oxides, the gap in r²SCAN with a U missed measured ones by 0.5 eV on average, and was about as often too wide as too narrow.", "r²SCAN+U can choose the wrong magnetic order, or give one to a crystal that really has none."], "caution": "The crystal's structure or ground state is in some doubt; see the notes after the results.", "structure": {"cell": {"a": 12.458}, "sites": [["Ca", "24c", 0.125, 0, 0.25], ["Cr", "16a", 0, 0, 0], ["Ti", "24d", 0.375, 0, 0.25], ["O", "96h", 0.0319, 0.0501, 0.649]], "relaxed_in": "r²SCAN+U (U = 1 eV on Cr and 1.4 eV on Ti)", "starting_structure": "a calculated one from the Materials Project"}, "ground_state": {"method": "r²SCAN+U", "program": "dft", "energy_above_hull_meV_per_atom": 21, "magnetic_order": "ferrimagnetic", "kind_of_order_is_decided_in_this_method": false}, "notes_on_the_results": {"notes": ["The anisotropy is not settled, since the spins' response to spin–orbit coupling comes out unstable. An unstable response may be the method's fault, or the calculated collinear order may be no minimum.", "The remaining notes are on the crystal's structure and ground state.", "The magnetic order is undecided, since the lowest states are too close to rank with confidence.", "The gap depends on the order: in r²SCAN+U and on the same k-points, another state, with opposed spins and no net moment, has a gap that is 0.22 eV wider."]}, "run_times": {"this_calculation": ["r²SCAN single point with force-theorem magnetic anisotropy, stopped by an error, 2 runs (80 atoms, 3×3×3 k-mesh, spin-polarised): 16 to 18 min each on 16 vCPUs (Intel Xeon).", "r²SCAN single point with force-theorem magnetic anisotropy, stopped by an error (80 atoms, 3×3×3 k-mesh, spin-polarised): 15 min on 32 vCPUs (Intel Xeon).", "Together these used 17 vCPU-hours."]}}